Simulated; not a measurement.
{"formula": "HfTi2InB", "space_group": "P4/mmm", "property": "electric field gradients and quadrupole couplings", "method": {"name": "r²SCAN", "program": "dft", "known_error": "In our tests on 74 crystals, none a known magnet or with a U, 83 quadrupole couplings lay typically 10% from the measured ones, but small ones can be far off, and in four salts with nearly degenerate d orbitals Fe's Mössbauer splittings were mostly 1.6 to 3 times too large."}, "notes": ["The gradients are for atoms at rest. Vzz is the tensor's principal value of largest size. A coupling is the size of eQVzz/h, for the isotope's tabulated quadrupole moment Q (Stone, IAEA, INDC(NDS)-0833, 2021).", "Spin–orbit coupling is left out, which can move the gradients at and beside Hf and In. In our tests it moved some heavy elements' by next to nothing, and Bi's in Bi₂Se₃ by over half.", "The gradients are those of the magnetic state, whose order, uneven filling of the orbitals or slight distortion can give a site a gradient or an asymmetry that the structure's symmetry forbids. Where it makes a site's atoms differ, the largest is given. An NQR line leaves out the hyperfine field of that order, which would split it."], "caution": "Some of these results are doubtful; see the notes after them.", "structure": {"cell": {"a": 4.356, "c": 4.54}, "sites": [["Hf", "1a", 0, 0, 0], ["Ti", "2e", 0, 0.5, 0.5], ["In", "1c", 0.5, 0.5, 0], ["B", "1b", 0, 0, 0.5]], "relaxed_in": "r²SCAN", "starting_structure": "a calculated one from the Alexandria database"}, "values": {"sites": {"Hf": {"Vzz_1e21_V_per_m2": -54.8, "asymmetry": 0.01, "isotope": "177Hf", "quadrupole_coupling_size_MHz": 4467, "highest_NQR_line_MHz": 957}, "Ti": {"Vzz_1e21_V_per_m2": -12.7, "asymmetry": 0.03, "isotope": "49Ti", "quadrupole_coupling_size_MHz": 76.0, "highest_NQR_line_MHz": 16.3}, "In": {"Vzz_1e21_V_per_m2": 3.18, "asymmetry": 0.14, "Vzz_axis": "along c", "isotope": "115In", "quadrupole_coupling_size_MHz": 59.3, "highest_NQR_line_MHz": 9.87}, "B": {"Vzz_1e21_V_per_m2": 0.12, "asymmetry": 0.35, "isotope": "11B", "quadrupole_coupling_size_MHz": 0.116, "highest_NQR_line_MHz": 0.059}}}, "ground_state": {"method": "r²SCAN", "program": "dft", "energy_above_hull_meV_per_atom": 35, "magnetic_order": "antiferromagnetic"}, "notes_on_the_results": {"notes": ["By Löwdin's projections, In's p orbital along the axis of Vzz holds 0.93 electrons, and the two across it 0.93 each on average. These counts move charge from anions to cations, so they compare only between sites with like neighbours, and to about 0.03 electron. In our tests an imbalance of under 0.2 electron followed the gradient poorly.", "At Hf, Ti and B, a coarser mesh of k-points may change the gradient by up to a quarter, or by 0.04 × 10²¹ V/m² where it is small.", "The remaining notes are on the crystal's structure and ground state.", "Only some starts reach its moments, and DFT often gives such a metal moments that the real one lacks, so this one's may not be real.", "In its magnetic order, a distortion strains the crystal by up to 0.3%, which is averaged out in the structure that is given."]}, "run_times": {"this_property": ["r²SCAN single point with electric field gradients, 2 runs (10 atoms, spin-polarised): 51 s (1,152 k-points) and 2.1 min (2,400 k-points) on 16 vCPUs (AMD EPYC).", "r²SCAN single point (10 atoms, 8×8×8 k-mesh, spin-polarised): 45 s on 16 vCPUs (AMD EPYC).", "Together these used 59 vCPU-minutes."]}}